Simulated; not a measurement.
{"formula": "VTe3", "space_group": "Cmcm", "property": "magnetic moments under pressure", "method": {"name": "r²SCAN+rVV10, from cells of slightly less and more volume with the shape and atoms relaxed, at 0 K", "program": "dft", "known_error": "In our tests of r²SCAN on three strongly magnetic metals, the net moment's fall with pressure was within 12% of the measured one in two of them, but three times too small in YFe₂, and in 29 crystals whose d ln m/d ln V was 1 or more, another meta-GGA found no magnetic order in half, and typically differed by a factor of two in the rest."}, "notes": ["Its molecules, chains or layers are only weakly bound to one another, so the modulus, and any slope per GPa, is rough.", "The values leave out spin–orbit coupling.", "The remaining notes are on the crystal's structure and ground state.", "r²SCAN+rVV10 can give a metal moments that are too large, or that the real one lacks, and can choose the wrong order."], "caution": "The crystal's structure or ground state is in some doubt; see the notes after the results.", "structure": {"cell": {"a": 3.548, "b": 13.513, "c": 8.417}, "sites": [["V", "4c", 0, 0.2377, 0.25], ["Te", "4c", 0, 0.5885, 0.25], ["Te", "8f", 0, 0.1486, 0.5643]], "relaxed_in": "r²SCAN+rVV10", "starting_structure": "a calculated one from the Alexandria database"}, "values": {"log_moment_slope_with_log_volume": 3.15, "hydrostatic_bulk_modulus_GPa": 31.0}, "ground_state": {"method": "r²SCAN+rVV10", "program": "dft", "energy_above_hull_meV_per_atom": 162, "magnetic_order": "antiferromagnetic"}, "notes_on_the_results": {"notes": ["With 2% less and more volume (steps of 0.02 in ln V), and the shape and atoms relaxed, in the same magnetic order, the pressure changes by +0.70 and −0.54 GPa, which is a bulk modulus of 31.0 GPa. Each 1% of volume changes a by 0.16%, b by 0.80% and c by 0.04%.", "The integral of the spin density's size, which is 0.42 μB per atom, changes by −6.73% when squeezed and by +5.86% when stretched, so d ln m/d ln V is 3.15.", "The remaining notes are on the crystal's structure and ground state.", "Another structure of this formula, one built by analogy with a form of CrTe₃, in space group P2_1/c, lies 105 meV per atom below the crystal.", "In its magnetic order, a distortion shifts atoms by up to 0.02 Å, which is averaged out in the structure that is given."]}, "run_times": {"this_property": ["r²SCAN+rVV10 relaxation in a fixed cell, 7 runs (16 atoms, 300 k-points, spin-polarised): from 73 s (3 steps) to 2.1 min (5 steps) on 16 vCPUs (AMD EPYC), summing to 12 min."]}}